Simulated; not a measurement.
{"material": "amorphous Lu₀.₇Zr₀.₃O₁.₆₅ on 4H-SiC", "family": "amorphous insulators on GaN and silicon carbide", "design": {"channel": "4H-SiC", "host": "Lu", "guest": "Zr", "share": 0.3, "nitrogen": 0}, "what": "one periodic stack of amorphous Lu₀.₇Zr₀.₃O₁.₆₅ and 4H-SiC(0001), with two interfaces", "formula": "Lu24Zr10C120H24O68Si120", "method": "Quenched from the melt with the learned potential PET-MAD, and partly relaxed in r²SCAN with the channel's inner planes held. The barriers use this stack's line-up, HSE06 edges for the channel, and dielectric-dependent PBE0 edges for the vibrating glass. The channel is two mirrored halves, whose backs are capped with hydrogen and face each other across a gap.", "check_against_measurements": {"summary": "Barriers for holes were compared with 18 photoemission values from three groups, mostly of simple oxides on GaN. A change of insulator within one group's values was 0.63 eV off, against 1.03 eV for predicting no change, but among the metal oxides alone it was hardly better than predicting no change. Barriers for electrons failed the same check (1.6 eV off, no better than no change), and oxynitrides, the interface's own dipole and the other properties are unchecked.", "properties": {"barrier for holes": {"bar": "missed, with an error in a change of 0.63 eV, where 0.5 was allowed and predicting no change gives 1.03", "least_change_taken_as_resolved": "0.65 eV"}}, "failed": {"barrier for electrons": "an error in a change of 1.63 eV, against a bar of 0.50 and 1.60 for predicting no change"}}, "known_limit": "Against 12 measured cases on GaN and SiC, ten of this method's conduction edges were within about 0.8 eV, as often high as low. MgO's was about 3 eV too low, and that of an oxide of Al and Ti 1.5 eV too high. So a change in the barrier for electrons between insulators was no better than predicting none.", "caveats": ["By our own rule, a cell is partly crystallised if its cations' strongest Bragg peak is over half a perfect crystal's. Glassy ones have 0.15 to 0.4 of it, and some lie between.", "The hybrid's gaps of these glasses can miss those of real films by about 2 eV either way. Silica's is 9.9 eV against a measured 8.9 (Afanas'ev and Stesmans, 2000), and MgO's barriers on GaN are 2.3 eV for holes and 0.1 for electrons, against a measured 1.2 and 2.8 (Supardan and colleagues, 2019)."], "quench_ps": 13.8, "partly_crystallised": false, "strongest_bragg_peak_of_the_cations": 0.386, "barriers_ev": {"electrons": 0.686, "holes": 1.998}, "r2scan_gap_at_one_k_point_ev": 2.907, "largest_force_left_ev_angstrom": 0.065, "structure_from_learned_potential": {"lattice_angstrom": [[9.228, 5.328, 0.0], [-9.228, 5.328, 0.0], [0.0, 0.0, 44.492]], "sites_fractional": [["Si", 0.0004, 0.5022, 0.6156], ["Si", 0.1669, 0.8367, 0.6158], ["Si", 0.9992, 0.0021, 0.6168], ["Si", 0.1667, 0.3367, 0.6169], ["Si", 0.3385, 0.6679, 0.6163], ["Si", 0.3342, 0.167, 0.6168], ["Si", 0.5003, 0.4992, 0.615], ["Si", 0.6648, 0.8359, 0.6147], ["Si", 0.4964, 0.001, 0.6162], ["Si", 0.6665, 0.3376, 0.6152], ["Si", 0.8347, 0.6697, 0.6163], ["Si", 0.833, 0.1685, 0.6166], ["C", 0.1694, 0.6683, 0.6028], ["C", 0.3331, 0.0022, 0.6015], ["C", 0.1672, 0.1687, 0.6032], ["C", 0.3339, 0.5003, 0.6018], ["C", 0.4988, 0.836, 0.6014], ["C", 0.499, 0.3331, 0.6015], ["C", 0.6669, 0.6683, 0.6021], ["C", 0.8334, 0.0025, 0.602], ["C", 0.666, 0.1684, 0.6028], ["C", 0.8343, 0.5029, 0.6017], ["C", 0.9994, 0.836, 0.6021], ["C", 0.9992, 0.3345, 0.6022], ["Si", 0.1674, 0.6669, 0.5597], ["Si", 0.3333, 0.0005, 0.5593], ["Si", 0.1668, 0.1669, 0.56], ["Si", 0.3331, 0.4998, 0.5594], ["Si", 0.4993, 0.8337, 0.5592], ["Si", 0.4994, 0.3329, 0.5592], ["Si", 0.6668, 0.6669, 0.5594], ["Si", 0.8336, 0.0006, 0.5594], ["Si", 0.6665, 0.1668, 0.5597], ["Si", 0.8336, 0.5006, 0.5593], ["Si", 0.9998, 0.834, 0.5595], ["Si", 0.9997, 0.3333, 0.5595], ["C", 0.1667, 0.5, 0.5453], ["C", 0.3333, 0.8333, 0.5453], ["C", 0.1667, 1.0, 0.5453], ["C", 0.3333, 0.3333, 0.5453], ["C", 0.5, 0.6667, 0.5453], ["C", 0.5, 0.1667, 0.5453], ["C", 0.6667, 0.5, 0.5453], ["C", 0.8333, 0.8333, 0.5453], ["C", 0.6667, 1.0, 0.5453], ["C", 0.8333, 0.3333, 0.5453], ["C", 0.0, 0.6667, 0.5453], ["C", 0.0, 0.1667, 0.5453], ["Si", 0.1667, 0.5, 0.5028], ["Si", 0.3333, 0.8333, 0.5028], ["Si", 0.1667, 1.0, 0.5028], ["Si", 0.3333, 0.3333, 0.5028], ["Si", 0.5, 0.6667, 0.5028], ["Si", 0.5, 0.1667, 0.5028], ["Si", 0.6667, 0.5, 0.5028], ["Si", 0.8333, 0.8333, 0.5028], ["Si", 0.6667, 1.0, 0.5028], ["Si", 0.8333, 0.3333, 0.5028], ["Si", 0.0, 0.6667, 0.5028], ["Si", 0.0, 0.1667, 0.5028], ["C", 0.1667, 0.6667, 0.4886], ["C", 0.3333, 0.0, 0.4886], ["C", 0.1667, 0.1667, 0.4886], ["C", 0.3333, 0.5, 0.4886], ["C", 0.5, 0.8333, 0.4886], ["C", 0.5, 0.3333, 0.4886], ["C", 0.6667, 0.6667, 0.4886], ["C", 0.8333, 0.0, 0.4886], ["C", 0.6667, 0.1667, 0.4886], ["C", 0.8333, 0.5, 0.4886], ["C", 0.0, 0.8333, 0.4886], ["C", 0.0, 0.3333, 0.4886], ["Si", 0.1667, 0.6667, 0.4461], ["Si", 0.3333, 0.0, 0.4461], ["Si", 0.1667, 0.1667, 0.4461], ["Si", 0.3333, 0.5, 0.4461], ["Si", 0.5, 0.8333, 0.4461], ["Si", 0.5, 0.3333, 0.4461], ["Si", 0.6667, 0.6667, 0.4461], ["Si", 0.8333, 0.0, 0.4461], ["Si", 0.6667, 0.1667, 0.4461], ["Si", 0.8333, 0.5, 0.4461], ["Si", 0.0, 0.8333, 0.4461], ["Si", 0.0, 0.3333, 0.4461], ["C", 1.0, 0.5, 0.4321], ["C", 0.1667, 0.8333, 0.4321], ["C", 0.0, 0.0, 0.4321], ["C", 0.1667, 0.3333, 0.4321], ["C", 0.3333, 0.6667, 0.4321], ["C", 0.3333, 0.1667, 0.4321], ["C", 0.5, 0.5, 0.4321], ["C", 0.6667, 0.8333, 0.4321], ["C", 0.5, 1.0, 0.4321], ["C", 0.6667, 0.3333, 0.4321], ["C", 0.8333, 0.6667, 0.4321], ["C", 0.8333, 0.1667, 0.4321], ["Si", 1.0, 0.5, 0.3896], ["Si", 0.1667, 0.8333, 0.3896], ["Si", 0.0, 0.0, 0.3896], ["Si", 0.1667, 0.3333, 0.3896], ["Si", 0.3333, 0.6667, 0.3896], ["Si", 0.3333, 0.1667, 0.3896], ["Si", 0.5, 0.5, 0.3896], ["Si", 0.6667, 0.8333, 0.3896], ["Si", 0.5, 1.0, 0.3896], ["Si", 0.6667, 0.3333, 0.3896], ["Si", 0.8333, 0.6667, 0.3896], ["Si", 0.8333, 0.1667, 0.3896], ["C", 0.1667, 0.6667, 0.3754], ["C", 0.3333, 0.0, 0.3754], ["C", 0.1667, 0.1667, 0.3754], ["C", 0.3333, 0.5, 0.3754], ["C", 0.5, 0.8333, 0.3754], ["C", 0.5, 0.3333, 0.3754], ["C", 0.6667, 0.6667, 0.3754], ["C", 0.8333, 0.0, 0.3754], ["C", 0.6667, 0.1667, 0.3754], ["C", 0.8333, 0.5, 0.3754], ["C", 0.0, 0.8333, 0.3754], ["C", 0.0, 0.3333, 0.3754], ["H", 0.1667, 0.6667, 0.3513], ["H", 0.3333, 0.0, 0.3513], ["H", 0.1667, 0.1667, 0.3513], ["H", 0.3333, 0.5, 0.3513], ["H", 0.5, 0.8333, 0.3513], ["H", 0.5, 0.3333, 0.3513], ["H", 0.6667, 0.6667, 0.3513], ["H", 0.8333, 0.0, 0.3513], ["H", 0.6667, 0.1667, 0.3513], ["H", 0.8333, 0.5, 0.3513], ["H", 0.0, 0.8333, 0.3513], ["H", 0.0, 0.3333, 0.3513], ["Si", 0.9994, 0.4997, 0.9974], ["Si", 0.1624, 0.834, 0.9986], ["Si", 0.0015, 0.0048, 0.001], ["Si", 0.1725, 0.3385, 0.0012], ["Si", 0.3355, 0.6704, 0.9985], ["Si", 0.3319, 0.1674, 0.0009], ["Si", 0.5027, 0.5062, 0.9996], ["Si", 0.6688, 0.8382, 1.0], ["Si", 0.4952, 0.0008, 0.9997], ["Si", 0.6622, 0.3331, 0.0002], ["Si", 0.8334, 0.6659, 0.998], ["Si", 0.8366, 0.1725, 0.0019], ["C", 0.1662, 0.668, 0.0122], ["C", 0.3302, 0.9999, 0.0142], ["C", 0.1671, 0.1691, 0.0148], ["C", 0.3363, 0.5053, 0.0141], ["C", 0.5008, 0.8366, 0.0136], ["C", 0.4977, 0.3361, 0.0141], ["C", 0.6697, 0.6707, 0.0133], ["C", 0.8346, 0.0035, 0.0144], ["C", 0.6653, 0.1669, 0.0139], ["C", 0.8329, 0.5004, 0.0132], ["C", 0.9972, 0.8345, 0.0133], ["C", 0.004, 0.3376, 0.0142], ["Si", 0.1665, 0.6668, 0.0556], ["Si", 0.3326, 0.9995, 0.0566], ["Si", 0.1667, 0.1669, 0.0571], ["Si", 0.3339, 0.5012, 0.0566], ["Si", 0.4999, 0.8337, 0.0563], ["Si", 0.4996, 0.3341, 0.0566], ["Si", 0.6674, 0.6672, 0.0562], ["Si", 0.8334, 0.0002, 0.0569], ["Si", 0.6662, 0.1665, 0.0566], ["Si", 0.8336, 0.5005, 0.0559], ["Si", 0.9993, 0.8331, 0.0562], ["Si", 0.0009, 0.3348, 0.0567], ["C", 0.1667, 0.5, 0.0706], ["C", 0.3333, 0.8333, 0.0706], ["C", 0.1667, 1.0, 0.0706], ["C", 0.3333, 0.3333, 0.0706], ["C", 0.5, 0.6667, 0.0706], ["C", 0.5, 0.1667, 0.0706], ["C", 0.6667, 0.5, 0.0706], ["C", 0.8333, 0.8333, 0.0706], ["C", 0.6667, 1.0, 0.0706], ["C", 0.8333, 0.3333, 0.0706], ["C", 0.0, 0.6667, 0.0706], ["C", 0.0, 0.1667, 0.0706], ["Si", 0.1667, 0.5, 0.1132], ["Si", 0.3333, 0.8333, 0.1132], ["Si", 0.1667, 1.0, 0.1132], ["Si", 0.3333, 0.3333, 0.1132], ["Si", 0.5, 0.6667, 0.1132], ["Si", 0.5, 0.1667, 0.1132], ["Si", 0.6667, 0.5, 0.1132], ["Si", 0.8333, 0.8333, 0.1132], ["Si", 0.6667, 1.0, 0.1132], ["Si", 0.8333, 0.3333, 0.1132], ["Si", 0.0, 0.6667, 0.1132], ["Si", 0.0, 0.1667, 0.1132], ["C", 0.1667, 0.6667, 0.1274], ["C", 0.3333, 0.0, 0.1274], ["C", 0.1667, 0.1667, 0.1274], ["C", 0.3333, 0.5, 0.1274], ["C", 0.5, 0.8333, 0.1274], ["C", 0.5, 0.3333, 0.1274], ["C", 0.6667, 0.6667, 0.1274], ["C", 0.8333, 0.0, 0.1274], ["C", 0.6667, 0.1667, 0.1274], ["C", 0.8333, 0.5, 0.1274], ["C", 0.0, 0.8333, 0.1274], ["C", 0.0, 0.3333, 0.1274], ["Si", 0.1667, 0.6667, 0.1698], ["Si", 0.3333, 0.0, 0.1698], ["Si", 0.1667, 0.1667, 0.1698], ["Si", 0.3333, 0.5, 0.1698], ["Si", 0.5, 0.8333, 0.1698], ["Si", 0.5, 0.3333, 0.1698], ["Si", 0.6667, 0.6667, 0.1698], ["Si", 0.8333, 0.0, 0.1698], ["Si", 0.6667, 0.1667, 0.1698], ["Si", 0.8333, 0.5, 0.1698], ["Si", 0.0, 0.8333, 0.1698], ["Si", 0.0, 0.3333, 0.1698], ["C", 1.0, 0.5, 0.1838], ["C", 0.1667, 0.8333, 0.1838], ["C", 0.0, 0.0, 0.1838], ["C", 0.1667, 0.3333, 0.1838], ["C", 0.3333, 0.6667, 0.1838], ["C", 0.3333, 0.1667, 0.1838], ["C", 0.5, 0.5, 0.1838], ["C", 0.6667, 0.8333, 0.1838], ["C", 0.5, 1.0, 0.1838], ["C", 0.6667, 0.3333, 0.1838], ["C", 0.8333, 0.6667, 0.1838], ["C", 0.8333, 0.1667, 0.1838], ["Si", 1.0, 0.5, 0.2264], ["Si", 0.1667, 0.8333, 0.2264], ["Si", 0.0, 0.0, 0.2264], ["Si", 0.1667, 0.3333, 0.2264], ["Si", 0.3333, 0.6667, 0.2264], ["Si", 0.3333, 0.1667, 0.2264], ["Si", 0.5, 0.5, 0.2264], ["Si", 0.6667, 0.8333, 0.2264], ["Si", 0.5, 1.0, 0.2264], ["Si", 0.6667, 0.3333, 0.2264], ["Si", 0.8333, 0.6667, 0.2264], ["Si", 0.8333, 0.1667, 0.2264], ["C", 0.1667, 0.6667, 0.2405], ["C", 0.3333, 0.0, 0.2405], ["C", 0.1667, 0.1667, 0.2405], ["C", 0.3333, 0.5, 0.2405], ["C", 0.5, 0.8333, 0.2405], ["C", 0.5, 0.3333, 0.2405], ["C", 0.6667, 0.6667, 0.2405], ["C", 0.8333, 0.0, 0.2405], ["C", 0.6667, 0.1667, 0.2405], ["C", 0.8333, 0.5, 0.2405], ["C", 0.0, 0.8333, 0.2405], ["C", 0.0, 0.3333, 0.2405], ["H", 0.1667, 0.6667, 0.2646], ["H", 0.3333, 0.0, 0.2646], ["H", 0.1667, 0.1667, 0.2646], ["H", 0.3333, 0.5, 0.2646], ["H", 0.5, 0.8333, 0.2646], ["H", 0.5, 0.3333, 0.2646], ["H", 0.6667, 0.6667, 0.2646], ["H", 0.8333, 0.0, 0.2646], ["H", 0.6667, 0.1667, 0.2646], ["H", 0.8333, 0.5, 0.2646], ["H", 0.0, 0.8333, 0.2646], ["H", 0.0, 0.3333, 0.2646], ["O", 0.9969, 0.5039, 0.6529], ["O", 0.635, 0.039, 0.7766], ["O", 0.8745, 0.6179, 0.8035], ["Lu", 0.3645, 0.3412, 0.9331], ["Zr", 0.8399, 0.5019, 0.6821], ["Lu", 0.1746, 0.5457, 0.6858], ["Zr", 0.1878, 0.1142, 0.872], ["O", 0.9757, 0.0401, 0.7272], ["O", 0.0895, 0.5528, 0.822], ["O", 0.2954, 0.3141, 0.766], ["O", 0.214, 0.5233, 0.7614], ["O", 0.3892, 0.1624, 0.7145], ["O", 0.5835, 0.4495, 0.8341], ["O", 0.9861, 0.265, 0.7895], ["O", 0.1353, 0.9404, 0.7088], ["O", 0.3235, 0.1633, 0.9639], ["Lu", 0.8737, 0.5866, 0.7515], ["Lu", 0.1971, 0.4433, 0.8066], ["O", 0.6454, 0.3227, 0.9641], ["O", 0.3556, 0.676, 0.962], ["O", 0.4904, 0.9777, 0.7162], ["Lu", 0.5942, 0.5671, 0.8756], ["O", 0.8368, 0.6621, 0.9606], ["Lu", 0.9254, 0.8567, 0.6918], ["O", 0.4243, 0.5273, 0.9047], ["Lu", 0.3177, 0.7585, 0.7468], ["Zr", 0.525, 0.6585, 0.682], ["O", 0.9711, 0.4892, 0.7151], ["Lu", 0.0042, 0.1794, 0.6836], ["O", 0.3887, 0.1913, 0.903], ["Zr", 0.4268, 0.5268, 0.7512], ["O", 0.5199, 0.7524, 0.7592], ["O", 0.8086, 0.1591, 0.7208], ["O", 0.3478, 0.1685, 0.6538], ["Lu", 0.6535, 0.0099, 0.6832], ["O", 0.3508, 0.8385, 0.7985], ["Zr", 0.4946, 0.3225, 0.6848], ["O", 0.6037, 0.9623, 0.8419], ["O", 0.5447, 0.8694, 0.9071], ["Lu", 0.99, 0.0637, 0.8096], ["O", 0.9725, 0.0053, 0.8552], ["O", 0.7141, 0.7469, 0.9048], ["Lu", 0.91, 0.8425, 0.93], ["O", 0.781, 0.8663, 0.792], ["Zr", 0.9833, 0.3381, 0.7447], ["Lu", 0.5912, 0.2594, 0.8759], ["Lu", 0.7382, 0.9444, 0.7494], ["O", 0.6518, 0.8358, 0.6514], ["O", 0.8394, 0.6506, 0.7097], ["Lu", 0.8035, 0.4417, 0.9343], ["O", 0.8192, 0.372, 0.7651], ["O", 0.4823, 0.0017, 0.9625], ["O", 0.4892, 0.9988, 0.6534], ["O", 0.196, 0.2541, 0.832], ["Lu", 0.5385, 0.8049, 0.8072], ["O", 0.6667, 0.3535, 0.6523], ["O", 0.6984, 0.4679, 0.8953], ["O", 0.1513, 0.8424, 0.9623], ["O", 0.6931, 0.2573, 0.8357], ["Zr", 0.6904, 0.6297, 0.8064], ["O", 0.0037, 0.0205, 0.963], ["Zr", 0.3039, 0.9508, 0.6873], ["O", 0.5028, 0.4942, 0.6523], ["Lu", 0.3034, 0.9995, 0.9341], ["Lu", 0.6669, 0.0521, 0.9351], ["O", 0.4364, 0.5556, 0.8021], ["O", 0.1696, 0.8475, 0.6518], ["O", 0.1144, 0.9445, 0.9033], ["Lu", 0.5152, 0.0682, 0.8143], ["O", 0.3565, 0.6599, 0.6532], ["O", 0.4632, 0.1775, 0.7794], ["O", 0.6514, 0.7325, 0.8428], ["Lu", 0.5976, 0.179, 0.7439], ["Lu", 0.192, 0.0906, 0.7459], ["O", 0.8311, 0.1636, 0.6541], ["O", 0.1832, 0.3327, 0.964], ["O", 0.6931, 0.8385, 0.7049], ["O", 0.6731, 0.3492, 0.7078], ["O", 0.8497, 0.1792, 0.9647], ["Zr", 0.5113, 0.7003, 0.9329], ["O", 0.5027, 0.4856, 0.7094], ["O", 0.6745, 0.8482, 0.9628], ["O", 0.1588, 0.3441, 0.6536], ["Lu", 0.7313, 0.9208, 0.8723], ["O", 0.1197, 0.3509, 0.7125], ["O", 0.8389, 0.6689, 0.6533], ["Zr", 0.013, 0.1857, 0.9374], ["O", 0.3644, 0.127, 0.8446], ["O", 0.1208, 0.9893, 0.7901], ["Lu", 0.3934, 0.2902, 0.8087], ["O", 0.6383, 0.5545, 0.7648], ["O", 0.3769, 0.6266, 0.7125], ["Lu", 0.1257, 0.7737, 0.8045], ["O", 0.992, 0.0072, 0.654], ["O", 0.2306, 0.7538, 0.7028], ["O", 0.7209, 0.233, 0.9088], ["O", 0.5047, 0.5186, 0.9627], ["O", 0.8551, 0.0355, 0.9133], ["Lu", 0.8693, 0.4045, 0.8117], ["O", 0.0988, 0.721, 0.7608], ["O", 0.9869, 0.4847, 0.9611], ["O", 0.1626, 0.2406, 0.9047]]}, "structure_after_r2scan": {"lattice_angstrom": [[9.228, 5.328, 0.0], [-9.228, 5.328, 0.0], [0.0, 0.0, 44.492]], "sites_fractional": [["Si", 0.0008, 0.4994, 0.6155], ["Si", 0.1669, 0.8338, 0.6161], ["Si", 0.9987, 0.9981, 0.617], ["Si", 0.1654, 0.3329, 0.6168], ["Si", 0.3386, 0.6644, 0.6164], ["Si", 0.3339, 0.1644, 0.6169], ["Si", 0.4997, 0.4954, 0.615], ["Si", 0.6641, 0.8323, 0.6148], ["Si", 0.4962, 0.9981, 0.6163], ["Si", 0.6664, 0.3344, 0.6152], ["Si", 0.8346, 0.6662, 0.6167], ["Si", 0.8324, 0.1652, 0.6165], ["C", 0.1696, 0.6661, 0.6029], ["C", 0.3328, 0.9995, 0.6017], ["C", 0.1665, 0.1656, 0.6033], ["C", 0.3333, 0.497, 0.6019], ["C", 0.4987, 0.8334, 0.6015], ["C", 0.4991, 0.3304, 0.6014], ["C", 0.6667, 0.6652, 0.6023], ["C", 0.8331, 0.9993, 0.6022], ["C", 0.6657, 0.1657, 0.6029], ["C", 0.8343, 0.5002, 0.6018], ["C", 0.9993, 0.8327, 0.6023], ["C", 0.9986, 0.3318, 0.6021], ["Si", 0.1676, 0.6666, 0.5598], ["Si", 0.3333, 0.0, 0.5595], ["Si", 0.1667, 0.1663, 0.5601], ["Si", 0.333, 0.4992, 0.5594], ["Si", 0.4991, 0.8333, 0.5593], ["Si", 0.4994, 0.3325, 0.5592], ["Si", 0.6669, 0.6664, 0.5595], ["Si", 0.8335, 1.0, 0.5596], ["Si", 0.6664, 0.1663, 0.5597], ["Si", 0.8336, 0.5002, 0.5594], ["Si", 0.9997, 0.8333, 0.5597], ["Si", 0.9995, 0.3327, 0.5596], ["C", 0.1667, 0.5, 0.5453], ["C", 0.3333, 0.8333, 0.5453], ["C", 0.1667, 1.0, 0.5453], ["C", 0.3333, 0.3333, 0.5453], ["C", 0.5, 0.6667, 0.5453], ["C", 0.5, 0.1667, 0.5453], ["C", 0.6667, 0.5, 0.5453], ["C", 0.8333, 0.8333, 0.5453], ["C", 0.6667, 1.0, 0.5453], ["C", 0.8333, 0.3333, 0.5453], ["C", 0.0, 0.6667, 0.5453], ["C", 0.0, 0.1667, 0.5453], ["Si", 0.1667, 0.5, 0.5028], ["Si", 0.3333, 0.8333, 0.5028], ["Si", 0.1667, 1.0, 0.5028], ["Si", 0.3333, 0.3333, 0.5028], ["Si", 0.5, 0.6667, 0.5028], ["Si", 0.5, 0.1667, 0.5028], ["Si", 0.6667, 0.5, 0.5028], ["Si", 0.8333, 0.8333, 0.5028], ["Si", 0.6667, 1.0, 0.5028], ["Si", 0.8333, 0.3333, 0.5028], ["Si", 0.0, 0.6667, 0.5028], ["Si", 0.0, 0.1667, 0.5028], ["C", 0.1667, 0.6667, 0.4886], ["C", 0.3333, 0.0, 0.4886], ["C", 0.1667, 0.1667, 0.4886], ["C", 0.3333, 0.5, 0.4886], ["C", 0.5, 0.8333, 0.4886], ["C", 0.5, 0.3333, 0.4886], ["C", 0.6667, 0.6667, 0.4886], ["C", 0.8333, 0.0, 0.4886], ["C", 0.6667, 0.1667, 0.4886], ["C", 0.8333, 0.5, 0.4886], ["C", 0.0, 0.8333, 0.4886], ["C", 0.0, 0.3333, 0.4886], ["Si", 0.1667, 0.6667, 0.4461], ["Si", 0.3333, 0.0, 0.4461], ["Si", 0.1667, 0.1667, 0.4461], ["Si", 0.3333, 0.5, 0.4461], ["Si", 0.5, 0.8333, 0.4461], ["Si", 0.5, 0.3333, 0.4461], ["Si", 0.6667, 0.6667, 0.4461], ["Si", 0.8333, 0.0, 0.4461], ["Si", 0.6667, 0.1667, 0.4461], ["Si", 0.8333, 0.5, 0.4461], ["Si", 0.0, 0.8333, 0.4461], ["Si", 0.0, 0.3333, 0.4461], ["C", 1.0, 0.5, 0.4321], ["C", 0.1667, 0.8333, 0.4321], ["C", 0.0, 0.0, 0.4321], ["C", 0.1667, 0.3333, 0.4321], ["C", 0.3333, 0.6667, 0.4321], ["C", 0.3333, 0.1667, 0.4321], ["C", 0.5, 0.5, 0.4321], ["C", 0.6667, 0.8333, 0.4321], ["C", 0.5, 1.0, 0.4321], ["C", 0.6667, 0.3333, 0.4321], ["C", 0.8333, 0.6667, 0.4321], ["C", 0.8333, 0.1667, 0.4321], ["Si", 1.0, 0.5, 0.3896], ["Si", 0.1667, 0.8333, 0.3896], ["Si", 0.0, 0.0, 0.3896], ["Si", 0.1667, 0.3333, 0.3896], ["Si", 0.3333, 0.6667, 0.3896], ["Si", 0.3333, 0.1667, 0.3896], ["Si", 0.5, 0.5, 0.3896], ["Si", 0.6667, 0.8333, 0.3896], ["Si", 0.5, 1.0, 0.3896], ["Si", 0.6667, 0.3333, 0.3896], ["Si", 0.8333, 0.6667, 0.3896], ["Si", 0.8333, 0.1667, 0.3896], ["C", 0.1667, 0.6667, 0.3754], ["C", 0.3333, 0.0, 0.3754], ["C", 0.1667, 0.1667, 0.3754], ["C", 0.3333, 0.5, 0.3754], ["C", 0.5, 0.8333, 0.3754], ["C", 0.5, 0.3333, 0.3754], ["C", 0.6667, 0.6667, 0.3754], ["C", 0.8333, 0.0, 0.3754], ["C", 0.6667, 0.1667, 0.3754], ["C", 0.8333, 0.5, 0.3754], ["C", 0.0, 0.8333, 0.3754], ["C", 0.0, 0.3333, 0.3754], ["H", 0.1667, 0.6667, 0.3513], ["H", 0.3333, 0.0, 0.3513], ["H", 0.1667, 0.1667, 0.3513], ["H", 0.3333, 0.5, 0.3513], ["H", 0.5, 0.8333, 0.3513], ["H", 0.5, 0.3333, 0.3513], ["H", 0.6667, 0.6667, 0.3513], ["H", 0.8333, 0.0, 0.3513], ["H", 0.6667, 0.1667, 0.3513], ["H", 0.8333, 0.5, 0.3513], ["H", 0.0, 0.8333, 0.3513], ["H", 0.0, 0.3333, 0.3513], ["Si", 0.9994, 0.4981, 0.9976], ["Si", 0.1624, 0.833, 0.9986], ["Si", 0.0009, 0.0032, 0.0011], ["Si", 0.1716, 0.3363, 0.0011], ["Si", 0.3353, 0.6687, 0.9985], ["Si", 0.3317, 0.1656, 0.001], ["Si", 0.5017, 0.5037, 0.9998], ["Si", 0.6682, 0.8362, 0.0001], ["Si", 0.4958, 0.9994, 0.9999], ["Si", 0.6617, 0.3318, 0.0003], ["Si", 0.8329, 0.6637, 0.9981], ["Si", 0.8359, 0.1706, 0.0018], ["C", 0.1663, 0.667, 0.012], ["C", 0.3306, 0.9987, 0.0142], ["C", 0.1669, 0.1675, 0.0148], ["C", 0.3353, 0.5033, 0.0141], ["C", 0.5004, 0.835, 0.0137], ["C", 0.4974, 0.3346, 0.0142], ["C", 0.669, 0.6688, 0.0133], ["C", 0.834, 0.002, 0.0144], ["C", 0.6653, 0.166, 0.0139], ["C", 0.8328, 0.4989, 0.0133], ["C", 0.9971, 0.8333, 0.0132], ["C", 0.0036, 0.3359, 0.0141], ["Si", 0.1665, 0.6665, 0.0555], ["Si", 0.3327, 0.9993, 0.0565], ["Si", 0.1666, 0.1666, 0.057], ["Si", 0.3336, 0.5008, 0.0565], ["Si", 0.4998, 0.8334, 0.0563], ["Si", 0.4994, 0.3338, 0.0566], ["Si", 0.6673, 0.6668, 0.0561], ["Si", 0.8332, 0.9999, 0.0568], ["Si", 0.6662, 0.1662, 0.0565], ["Si", 0.8335, 0.5001, 0.0559], ["Si", 0.9991, 0.8329, 0.0561], ["Si", 0.0009, 0.3344, 0.0566], ["C", 0.1667, 0.5, 0.0706], ["C", 0.3333, 0.8333, 0.0706], ["C", 0.1667, 1.0, 0.0706], ["C", 0.3333, 0.3333, 0.0706], ["C", 0.5, 0.6667, 0.0706], ["C", 0.5, 0.1667, 0.0706], ["C", 0.6667, 0.5, 0.0706], ["C", 0.8333, 0.8333, 0.0706], ["C", 0.6667, 1.0, 0.0706], ["C", 0.8333, 0.3333, 0.0706], ["C", 0.0, 0.6667, 0.0706], ["C", 0.0, 0.1667, 0.0706], ["Si", 0.1667, 0.5, 0.1132], ["Si", 0.3333, 0.8333, 0.1132], ["Si", 0.1667, 1.0, 0.1132], ["Si", 0.3333, 0.3333, 0.1132], ["Si", 0.5, 0.6667, 0.1132], ["Si", 0.5, 0.1667, 0.1132], ["Si", 0.6667, 0.5, 0.1132], ["Si", 0.8333, 0.8333, 0.1132], ["Si", 0.6667, 1.0, 0.1132], ["Si", 0.8333, 0.3333, 0.1132], ["Si", 0.0, 0.6667, 0.1132], ["Si", 0.0, 0.1667, 0.1132], ["C", 0.1667, 0.6667, 0.1274], ["C", 0.3333, 0.0, 0.1274], ["C", 0.1667, 0.1667, 0.1274], ["C", 0.3333, 0.5, 0.1274], ["C", 0.5, 0.8333, 0.1274], ["C", 0.5, 0.3333, 0.1274], ["C", 0.6667, 0.6667, 0.1274], ["C", 0.8333, 0.0, 0.1274], ["C", 0.6667, 0.1667, 0.1274], ["C", 0.8333, 0.5, 0.1274], ["C", 0.0, 0.8333, 0.1274], ["C", 0.0, 0.3333, 0.1274], ["Si", 0.1667, 0.6667, 0.1698], ["Si", 0.3333, 0.0, 0.1698], ["Si", 0.1667, 0.1667, 0.1698], ["Si", 0.3333, 0.5, 0.1698], ["Si", 0.5, 0.8333, 0.1698], ["Si", 0.5, 0.3333, 0.1698], ["Si", 0.6667, 0.6667, 0.1698], ["Si", 0.8333, 0.0, 0.1698], ["Si", 0.6667, 0.1667, 0.1698], ["Si", 0.8333, 0.5, 0.1698], ["Si", 0.0, 0.8333, 0.1698], ["Si", 0.0, 0.3333, 0.1698], ["C", 1.0, 0.5, 0.1838], ["C", 0.1667, 0.8333, 0.1838], ["C", 0.0, 0.0, 0.1838], ["C", 0.1667, 0.3333, 0.1838], ["C", 0.3333, 0.6667, 0.1838], ["C", 0.3333, 0.1667, 0.1838], ["C", 0.5, 0.5, 0.1838], ["C", 0.6667, 0.8333, 0.1838], ["C", 0.5, 1.0, 0.1838], ["C", 0.6667, 0.3333, 0.1838], ["C", 0.8333, 0.6667, 0.1838], ["C", 0.8333, 0.1667, 0.1838], ["Si", 1.0, 0.5, 0.2264], ["Si", 0.1667, 0.8333, 0.2264], ["Si", 0.0, 0.0, 0.2264], ["Si", 0.1667, 0.3333, 0.2264], ["Si", 0.3333, 0.6667, 0.2264], ["Si", 0.3333, 0.1667, 0.2264], ["Si", 0.5, 0.5, 0.2264], ["Si", 0.6667, 0.8333, 0.2264], ["Si", 0.5, 1.0, 0.2264], ["Si", 0.6667, 0.3333, 0.2264], ["Si", 0.8333, 0.6667, 0.2264], ["Si", 0.8333, 0.1667, 0.2264], ["C", 0.1667, 0.6667, 0.2405], ["C", 0.3333, 0.0, 0.2405], ["C", 0.1667, 0.1667, 0.2405], ["C", 0.3333, 0.5, 0.2405], ["C", 0.5, 0.8333, 0.2405], ["C", 0.5, 0.3333, 0.2405], ["C", 0.6667, 0.6667, 0.2405], ["C", 0.8333, 0.0, 0.2405], ["C", 0.6667, 0.1667, 0.2405], ["C", 0.8333, 0.5, 0.2405], ["C", 0.0, 0.8333, 0.2405], ["C", 0.0, 0.3333, 0.2405], ["H", 0.1667, 0.6667, 0.2646], ["H", 0.3333, 0.0, 0.2646], ["H", 0.1667, 0.1667, 0.2646], ["H", 0.3333, 0.5, 0.2646], ["H", 0.5, 0.8333, 0.2646], ["H", 0.5, 0.3333, 0.2646], ["H", 0.6667, 0.6667, 0.2646], ["H", 0.8333, 0.0, 0.2646], ["H", 0.6667, 0.1667, 0.2646], ["H", 0.8333, 0.5, 0.2646], ["H", 0.0, 0.8333, 0.2646], ["H", 0.0, 0.3333, 0.2646], ["O", 1.0, 0.4997, 0.6528], ["O", 0.64, 0.0235, 0.7765], ["O", 0.8784, 0.5973, 0.8039], ["Lu", 0.3613, 0.3349, 0.9333], ["Zr", 0.8422, 0.4911, 0.6818], ["Lu", 0.1754, 0.5294, 0.6853], ["Zr", 0.1928, 0.1062, 0.8722], ["O", 0.9784, 0.0262, 0.7285], ["O", 0.094, 0.5349, 0.8223], ["O", 0.2986, 0.2998, 0.7666], ["O", 0.2159, 0.5069, 0.7615], ["O", 0.393, 0.1496, 0.7145], ["O", 0.5868, 0.4329, 0.8354], ["O", 0.9907, 0.2482, 0.7896], ["O", 0.1378, 0.9257, 0.7097], ["O", 0.3244, 0.1599, 0.9639], ["Lu", 0.8764, 0.5666, 0.7515], ["Lu", 0.2028, 0.4275, 0.8066], ["O", 0.6446, 0.3225, 0.9641], ["O", 0.3558, 0.6732, 0.9618], ["O", 0.4927, 0.9617, 0.7164], ["Lu", 0.5994, 0.5597, 0.8765], ["O", 0.8369, 0.6581, 0.9607], ["Lu", 0.9287, 0.8441, 0.6919], ["O", 0.4266, 0.5212, 0.9046], ["Lu", 0.3205, 0.7415, 0.7464], ["Zr", 0.5272, 0.6487, 0.6818], ["O", 0.9733, 0.4706, 0.7146], ["Lu", 0.0014, 0.1686, 0.6832], ["O", 0.3924, 0.1907, 0.9025], ["Zr", 0.4308, 0.5105, 0.7508], ["O", 0.5233, 0.7347, 0.7588], ["O", 0.8143, 0.145, 0.7197], ["O", 0.3476, 0.1657, 0.6538], ["Lu", 0.6542, 0.9981, 0.6826], ["O", 0.3549, 0.8204, 0.7987], ["Zr", 0.4964, 0.3112, 0.6847], ["O", 0.6066, 0.9439, 0.8415], ["O", 0.5447, 0.8597, 0.907], ["Lu", 0.9929, 0.0459, 0.8093], ["O", 0.9738, 0.9941, 0.8553], ["O", 0.7187, 0.74, 0.9055], ["Lu", 0.9168, 0.8397, 0.9305], ["O", 0.7856, 0.8481, 0.7913], ["Zr", 0.9904, 0.3226, 0.7444], ["Lu", 0.5966, 0.2572, 0.8751], ["Lu", 0.742, 0.9296, 0.749], ["O", 0.6505, 0.8293, 0.6515], ["O", 0.8464, 0.639, 0.7104], ["Lu", 0.8048, 0.4362, 0.9347], ["O", 0.8226, 0.3522, 0.7648], ["O", 0.485, 0.9989, 0.9626], ["O", 0.4902, 0.9946, 0.6536], ["O", 0.2008, 0.2391, 0.8322], ["Lu", 0.5444, 0.7877, 0.8068], ["O", 0.6675, 0.348, 0.6523], ["O", 0.713, 0.4672, 0.8943], ["O", 0.1525, 0.8426, 0.9622], ["O", 0.6989, 0.2395, 0.836], ["Zr", 0.6965, 0.6121, 0.807], ["O", 0.0024, 0.0181, 0.9631], ["Zr", 0.3053, 0.9362, 0.6876], ["O", 0.5027, 0.4869, 0.6523], ["Lu", 0.3089, 0.997, 0.9345], ["Lu", 0.667, 0.0424, 0.9348], ["O", 0.4414, 0.5401, 0.8026], ["O", 0.1693, 0.8431, 0.6522], ["O", 0.1199, 0.9378, 0.9033], ["Lu", 0.5186, 0.0511, 0.8145], ["O", 0.3571, 0.6538, 0.6533], ["O", 0.4696, 0.1635, 0.7798], ["O", 0.6615, 0.7205, 0.8427], ["Lu", 0.6018, 0.1652, 0.7438], ["Lu", 0.1942, 0.0758, 0.7461], ["O", 0.8299, 0.1578, 0.654], ["O", 0.1821, 0.3292, 0.9637], ["O", 0.6992, 0.8258, 0.7045], ["O", 0.6767, 0.3361, 0.7077], ["O", 0.8473, 0.1747, 0.9645], ["Zr", 0.5112, 0.693, 0.9335], ["O", 0.51, 0.4764, 0.7094], ["O", 0.6733, 0.8449, 0.9628], ["O", 0.1548, 0.3369, 0.6535], ["Lu", 0.7371, 0.91, 0.8724], ["O", 0.1271, 0.3353, 0.7127], ["O", 0.839, 0.662, 0.6538], ["Zr", 0.0116, 0.184, 0.9374], ["O", 0.3706, 0.1125, 0.8448], ["O", 0.1261, 0.9728, 0.7905], ["Lu", 0.399, 0.2755, 0.8089], ["O", 0.6394, 0.5326, 0.7659], ["O", 0.3774, 0.6102, 0.7124], ["Lu", 0.1298, 0.7547, 0.8047], ["O", 0.9916, 0.9986, 0.6543], ["O", 0.2317, 0.7386, 0.7026], ["O", 0.7182, 0.2252, 0.9091], ["O", 0.5027, 0.5133, 0.9628], ["O", 0.8563, 0.0298, 0.9133], ["Lu", 0.8748, 0.3819, 0.8114], ["O", 0.1018, 0.7028, 0.761], ["O", 0.9884, 0.4825, 0.9612], ["O", 0.1612, 0.2294, 0.9049]]}, "definitions": "The barrier for holes is the channel's valence edge less the insulator's, and that for electrons is the insulator's conduction edge less the channel's. By our own rule, the glass's valence edge passes over one filled level for every 20 anions, which in oxides usually puts it 0.2 to 0.7 eV under the highest, and with nitrogen can put it further. Its conduction edge passes over up to as many empty levels that are spread over fewer than ten atoms.", "run_times": ["r²SCAN and HSE06 on the channel's crystal (8 atoms): 8 s on 16 vCPUs (Intel Xeon).", "melt, quench and vibrations of the glass with PET-MAD, 6 runs (98 atoms): 1,719 to 1,880 s each on 4 vCPUs (AMD EPYC).", "r²SCAN relaxation of the glass in the DFT code, 6 runs (98 atoms): 248 to 1,108 s each on 16 vCPUs (AMD EPYC, Intel Xeon).", "levels of the glass in the DFT code, once with HSE06 and twice with dielectric-dependent PBE0, 6 runs (98 atoms): 368 to 1,515 s each on 16 vCPUs (AMD EPYC, Intel Xeon).", "melt and quench of the insulator on the channel with PET-MAD, 10 runs (270 atoms): 746 to 1,588 s each on 16 vCPUs (AMD EPYC, Intel Xeon).", "r²SCAN relaxation of the stack in the DFT code, 10 runs (366 atoms): 353 to 1,297 s each on 16 vCPUs (Intel Xeon)."]}